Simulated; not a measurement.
{"material": "amorphous Si₀.₇Zr₀.₃O₂ on GaN", "family": "amorphous insulators on GaN and silicon carbide", "design": {"channel": "GaN", "host": "Si", "guest": "Zr", "share": 0.3, "nitrogen": 0}, "what": "one cell of amorphous Si₀.₇Zr₀.₃O₂", "formula": "Zr11O74Si26", "method": "Quenched from the melt with the learned potential PET-MAD, which also gave the vibrations, and relaxed with its cell in r²SCAN (our DFT code). The gap with vibrations is from one snapshot, so its difference from the gap at rest is noisy. A gap is at Γ. It passes over one filled level for every 20 anions, and up to as many empty ones that are spread over fewer than ten atoms. The optical permittivity is from r²SCAN in VASP.", "check_against_measurements": {"summary": "Barriers for holes were compared with 18 photoemission values from three groups, mostly of simple oxides on GaN. A change of insulator within one group's values was 0.63 eV off, against 1.03 eV for predicting no change, but among the metal oxides alone it was hardly better than predicting no change. Barriers for electrons failed the same check (1.6 eV off, no better than no change), and oxynitrides, the interface's own dipole and the other properties are unchecked.", "properties": {"barrier for holes": {"bar": "missed, with an error in a change of 0.63 eV, where 0.5 was allowed and predicting no change gives 1.03", "least_change_taken_as_resolved": "0.65 eV"}}, "failed": {"barrier for electrons": "an error in a change of 1.63 eV, against a bar of 0.50 and 1.60 for predicting no change"}}, "known_limit": "Against 12 measured cases on GaN and SiC, ten of this method's conduction edges were within about 0.8 eV, as often high as low. MgO's was about 3 eV too low, and that of an oxide of Al and Ti 1.5 eV too high. So a change in the barrier for electrons between insulators was no better than predicting none.", "caveats": ["By our own rule, a cell is partly crystallised if its cations' strongest Bragg peak is over half a perfect crystal's. Glassy ones have 0.15 to 0.4 of it, and some lie between.", "The hybrid's gaps of these glasses can miss those of real films by about 2 eV either way. Silica's is 9.9 eV against a measured 8.9 (Afanas'ev and Stesmans, 2000), and MgO's barriers on GaN are 2.3 eV for holes and 0.1 for electrons, against a measured 1.2 and 2.8 (Supardan and colleagues, 2019)."], "quench_ps": 13.8, "partly_crystallised": false, "density_g_cm3": 2.849, "optical_permittivity_zz": 2.557, "gap_ev": {"r2scan": 4.994, "hse06": 6.134, "dielectric_dependent_pbe0": 8.334, "dielectric_dependent_pbe0_with_vibrations": 8.364}, "cations": {"Si": {"anions_around": 4.0, "median_bond_angstrom": 1.618}, "Zr": {"anions_around": 5.545, "median_bond_angstrom": 2.055}}, "largest_force_left_ev_angstrom": 0.017, "structure_from_learned_potential": {"lattice_angstrom": [[11.895, 0.0, 0.0], [0.0, 11.895, 0.0], [0.0, 0.0, 11.895]], "sites_fractional": [["Si", 0.8875, 0.6906, 0.8462], ["O", 0.9285, 0.5653, 0.3465], ["O", 0.8289, 0.2595, 0.562], ["Zr", 0.3909, 0.5565, 0.8036], ["Zr", 0.2543, 0.5598, 0.0951], ["Zr", 0.0437, 0.7323, 0.5543], ["Zr", 0.4885, 0.4915, 0.3792], ["O", 0.5852, 0.8445, 0.9506], ["O", 0.7359, 0.4763, 0.2721], ["O", 0.0124, 0.2631, 0.06], ["O", 0.242, 0.8063, 0.2762], ["O", 0.1691, 0.7053, 0.0471], ["Si", 0.8014, 0.7549, 0.6161], ["O", 0.5525, 0.9638, 0.7017], ["Si", 0.1993, 0.9387, 0.704], ["O", 0.9206, 0.3612, 0.3235], ["O", 0.9682, 0.7181, 0.148], ["O", 0.8618, 0.0842, 0.0562], ["O", 0.7296, 0.9702, 0.8431], ["O", 0.6764, 0.4722, 0.8773], ["Zr", 0.2256, 0.5308, 0.541], ["O", 0.129, 0.3966, 0.4482], ["O", 0.4996, 0.3276, 0.4546], ["O", 0.0805, 0.2538, 0.6149], ["O", 0.1777, 0.9153, 0.8341], ["O", 0.5274, 0.335, 0.2507], ["Si", 0.0447, 0.7632, 0.0456], ["O", 0.0823, 0.8942, 0.0498], ["Si", 0.4431, 0.0069, 0.6306], ["O", 0.6306, 0.3339, 0.6282], ["Zr", 0.8947, 0.7631, 0.2895], ["O", 0.6362, 0.9247, 0.386], ["O", 0.7276, 0.0909, 0.656], ["O", 0.9918, 0.1545, 0.801], ["Si", 0.6868, 0.9749, 0.7129], ["Si", 0.366, 0.7957, 0.2231], ["O", 0.68, 0.5713, 0.0804], ["Si", 0.8032, 0.4459, 0.8353], ["Si", 0.8362, 0.4613, 0.3622], ["O", 0.358, 0.4292, 0.154], ["O", 0.5023, 0.6551, 0.7149], ["O", 0.2124, 0.6951, 0.4737], ["O", 0.3331, 0.9458, 0.6795], ["Si", 0.2342, 0.1914, 0.3041], ["O", 0.7786, 0.0832, 0.4367], ["O", 0.7723, 0.7542, 0.8808], ["Si", 0.1702, 0.7161, 0.3459], ["Si", 0.7562, 0.3698, 0.5941], ["O", 0.0488, 0.7717, 0.3766], ["O", 0.5536, 0.5915, 0.263], ["O", 0.9877, 0.7365, 0.9229], ["Si", 0.0387, 0.1367, 0.674], ["Si", 0.68, 0.5882, 0.2165], ["O", 0.3817, 0.8732, 0.1123], ["Si", 0.6796, 0.0486, 0.3496], ["O", 0.2467, 0.105, 0.1991], ["O", 0.812, 0.4314, 0.7013], ["Si", 0.1267, 0.3115, 0.1071], ["O", 0.3635, 0.2175, 0.3319], ["O", 0.2778, 0.5738, 0.6866], ["O", 0.509, 0.5914, 0.949], ["O", 0.1138, 0.447, 0.1245], ["Zr", 0.2382, 0.8919, 0.983], ["Si", 0.569, 0.6588, 0.5991], ["O", 0.8844, 0.9203, 0.2352], ["O", 0.8739, 0.7618, 0.5008], ["O", 0.3488, 0.7731, 0.9073], ["O", 0.4242, 0.214, 0.0993], ["O", 0.1801, 0.1799, 0.4287], ["Si", 0.4942, 0.243, 0.3487], ["Si", 0.6061, 0.5036, 0.9875], ["O", 0.1308, 0.846, 0.6332], ["O", 0.2914, 0.5312, 0.9433], ["O", 0.9038, 0.723, 0.7091], ["O", 0.8789, 0.5564, 0.8634], ["O", 0.2867, 0.3389, 0.5727], ["Si", 0.8188, 0.1255, 0.56], ["O", 0.3356, 0.5192, 0.407], ["Si", 0.7159, 0.8669, 0.9335], ["Si", 0.1721, 0.2846, 0.5202], ["O", 0.7755, 0.4497, 0.4835], ["Si", 0.3039, 0.1503, 0.078], ["O", 0.7458, 0.6995, 0.2533], ["Si", 0.813, 0.99, 0.1416], ["O", 0.4542, 0.8223, 0.3219], ["O", 0.1502, 0.2874, 0.245], ["O", 0.4352, 0.4036, 0.7593], ["O", 0.5493, 0.3905, 0.0385], ["Zr", 0.4644, 0.3073, 0.6296], ["O", 0.2263, 0.2568, 0.0359], ["O", 0.7484, 0.8753, 0.645], ["Zr", 0.9188, 0.1948, 0.9454], ["O", 0.7051, 0.6613, 0.6212], ["O", 0.9419, 0.0782, 0.5951], ["O", 0.3003, 0.0499, 0.9921], ["O", 0.5752, 0.1376, 0.3589], ["O", 0.1499, 0.0611, 0.671], ["O", 0.7169, 0.0514, 0.2193], ["O", 0.1573, 0.5982, 0.2781], ["Si", 0.4587, 0.3442, 0.1279], ["O", 0.5422, 0.5479, 0.5243], ["O", 0.3791, 0.6735, 0.1576], ["Si", 0.5203, 0.8682, 0.4322], ["O", 0.7666, 0.8942, 0.0554], ["O", 0.4402, 0.1431, 0.6385], ["O", 0.4537, 0.9668, 0.4991], ["Zr", 0.4667, 0.7494, 0.0078], ["O", 0.0658, 0.5753, 0.5788], ["O", 0.8408, 0.332, 0.8996], ["Zr", 0.0607, 0.4526, 0.3024], ["O", 0.5434, 0.7666, 0.5176]]}, "structure_after_r2scan": {"lattice_angstrom": [[12.183, -0.1, 0.133], [-0.1, 12.051, 0.095], [0.133, 0.095, 11.586]], "sites_fractional": [["Si", 0.8832, 0.6952, 0.8531], ["O", 0.9324, 0.56, 0.352], ["O", 0.8201, 0.2547, 0.579], ["Zr", 0.4058, 0.5425, 0.7993], ["Zr", 0.2528, 0.5615, 0.1081], ["Zr", 0.038, 0.7239, 0.5641], ["Zr", 0.4816, 0.4921, 0.3684], ["O", 0.58, 0.8178, 0.988], ["O", 0.7442, 0.4803, 0.2632], ["O", 0.0267, 0.2531, 0.0589], ["O", 0.2422, 0.807, 0.2891], ["O", 0.1478, 0.6645, 0.0422], ["Si", 0.7966, 0.7572, 0.6162], ["O", 0.5396, 0.9514, 0.6989], ["Si", 0.1881, 0.9392, 0.6993], ["O", 0.9218, 0.3614, 0.3167], ["O", 0.968, 0.7253, 0.1514], ["O", 0.869, 0.0803, 0.0537], ["O", 0.6995, 0.9519, 0.8514], ["O", 0.689, 0.4636, 0.8803], ["Zr", 0.2204, 0.5253, 0.555], ["O", 0.1335, 0.3939, 0.4523], ["O", 0.4919, 0.3305, 0.4546], ["O", 0.0751, 0.2467, 0.6109], ["O", 0.1661, 0.9411, 0.8351], ["O", 0.5325, 0.3394, 0.2472], ["Si", 0.0508, 0.7543, 0.0436], ["O", 0.113, 0.873, 0.0568], ["Si", 0.4354, 0.9997, 0.628], ["O", 0.6252, 0.3332, 0.6296], ["Zr", 0.8941, 0.7667, 0.2957], ["O", 0.632, 0.9331, 0.3816], ["O", 0.7157, 0.0818, 0.6654], ["O", 0.9936, 0.1444, 0.8005], ["Si", 0.6706, 0.9636, 0.7165], ["Si", 0.3603, 0.8028, 0.2246], ["O", 0.6923, 0.5818, 0.0725], ["Si", 0.8135, 0.4482, 0.8352], ["Si", 0.8376, 0.4591, 0.357], ["O", 0.3607, 0.4344, 0.1714], ["O", 0.4949, 0.6379, 0.6895], ["O", 0.2042, 0.688, 0.4852], ["O", 0.32, 0.9476, 0.6737], ["Si", 0.2423, 0.1935, 0.3003], ["O", 0.7692, 0.0897, 0.441], ["O", 0.7687, 0.7499, 0.8933], ["Si", 0.1687, 0.7124, 0.3536], ["Si", 0.751, 0.3666, 0.5973], ["O", 0.0481, 0.7628, 0.381], ["O", 0.5579, 0.5883, 0.2491], ["O", 0.9841, 0.747, 0.9219], ["Si", 0.0308, 0.1284, 0.6662], ["Si", 0.6862, 0.5916, 0.2125], ["O", 0.3705, 0.8754, 0.1077], ["Si", 0.6768, 0.0568, 0.3494], ["O", 0.2551, 0.1158, 0.1867], ["O", 0.8106, 0.4352, 0.6976], ["Si", 0.1327, 0.3117, 0.1068], ["O", 0.3697, 0.2167, 0.3256], ["O", 0.2741, 0.5504, 0.7063], ["O", 0.5359, 0.6067, 0.9195], ["O", 0.1154, 0.444, 0.126], ["Zr", 0.2519, 0.9194, 0.9734], ["Si", 0.5754, 0.6542, 0.5798], ["O", 0.8806, 0.9236, 0.2416], ["O", 0.8733, 0.763, 0.5], ["O", 0.3459, 0.8045, 0.8957], ["O", 0.4297, 0.234, 0.0871], ["O", 0.1891, 0.1784, 0.4288], ["Si", 0.4959, 0.2466, 0.3472], ["Si", 0.617, 0.5199, 0.9792], ["O", 0.1261, 0.8333, 0.6454], ["O", 0.3371, 0.5748, 0.9621], ["O", 0.8951, 0.7281, 0.7112], ["O", 0.8822, 0.5613, 0.8642], ["O", 0.2843, 0.3293, 0.5807], ["Si", 0.8072, 0.1234, 0.5689], ["O", 0.3399, 0.5272, 0.427], ["Si", 0.7022, 0.8532, 0.9498], ["Si", 0.1746, 0.2797, 0.5222], ["O", 0.7738, 0.4376, 0.4783], ["Si", 0.3134, 0.1703, 0.0653], ["O", 0.7498, 0.6983, 0.2611], ["Si", 0.8125, 0.9909, 0.1442], ["O", 0.4551, 0.8272, 0.3145], ["O", 0.1572, 0.2868, 0.2462], ["O", 0.4361, 0.3877, 0.7679], ["O", 0.5428, 0.4188, 0.036], ["Zr", 0.4626, 0.2969, 0.6317], ["O", 0.2359, 0.2757, 0.0288], ["O", 0.7393, 0.8725, 0.6447], ["Zr", 0.9258, 0.1962, 0.9451], ["O", 0.7036, 0.6617, 0.6187], ["O", 0.9277, 0.0757, 0.5964], ["O", 0.3159, 0.0756, 0.9737], ["O", 0.576, 0.145, 0.3586], ["O", 0.1342, 0.0499, 0.6452], ["O", 0.721, 0.0608, 0.2177], ["O", 0.1621, 0.5962, 0.2825], ["Si", 0.4611, 0.3593, 0.1275], ["O", 0.5644, 0.5493, 0.4964], ["O", 0.369, 0.6786, 0.1659], ["Si", 0.5201, 0.8699, 0.4257], ["O", 0.7618, 0.8963, 0.0627], ["O", 0.4409, 0.1344, 0.6354], ["O", 0.4482, 0.9603, 0.4945], ["Zr", 0.442, 0.7331, 0.9987], ["O", 0.0629, 0.5698, 0.5951], ["O", 0.8602, 0.3377, 0.8976], ["Zr", 0.0598, 0.4502, 0.3069], ["O", 0.549, 0.7666, 0.5071]]}, "run_times": ["r²SCAN and HSE06 on the channel's crystal in our DFT code (4 atoms): 11 s on 16 vCPUs (Intel Xeon).", "melt, quench and vibrations of the glass with PET-MAD, 6 runs (111 atoms): 1,100 to 2,789 s each on 4 vCPUs (AMD EPYC, Intel Xeon).", "r²SCAN relaxation of the glass in our DFT code, 6 runs (111 atoms): 137 to 367 s each on 16 vCPUs (AMD EPYC, Intel Xeon).", "levels of the glass in our DFT code, once with HSE06 and twice with dielectric-dependent PBE0, 6 runs (111 atoms): 236 to 490 s each on 16 vCPUs (AMD EPYC, Intel Xeon).", "melt and quench of the insulator on the channel with PET-MAD, 10 runs (297 atoms): 1,369 to 2,384 s each on 16 vCPUs (AMD EPYC, Intel Xeon).", "r²SCAN relaxation of the stack in our DFT code, 10 runs (387 atoms): 359 to 660 s each on 16 vCPUs (AMD EPYC, Intel Xeon)."]}